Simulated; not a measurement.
{"formula": "K2MoBrCl6", "space_group": "P1", "property": "effective masses", "method": {"name": "r²SCAN+U+rVV10 without spin–orbit coupling or phonons, as the bare bands' conductivity masses, averaged over each edge's carriers at 300 K", "program": "The DFT code and BoltzTraP2 26.3.1"}, "notes": ["A carrier's mass is the harmonic mean over directions.", "The distance to the next band is the least at one k-point, among the states within 0.1 eV of the edge.", "A density-of-states mass is that of one band with both spins which would hold as many carriers.", "The moments are held in their order, which a real crystal may have lost at 300 K. Another order, even of nearly the same energy, can halve or double a heavy mass.", "These masses can depend strongly on the U, and with the same U two codes differed by a quarter in one of our tests. Real carriers in such a crystal may hop as small polarons, which are left out.", "Coordinates of k are in the reciprocal axes of the conventional cell.", "The remaining notes are on the crystal's structure and ground state.", "r²SCAN+U+rVV10 can choose the wrong magnetic order, or give one to a crystal that really has none."], "caution": "Some of these results are doubtful; see the notes after them.", "structure": {"cell": {"a": 6.809, "b": 6.622, "c": 8.53, "alpha": 65.76, "beta": 69.53, "gamma": 68.29}, "sites": [["K", "1a", 0, 0, 0], ["K", "1a", 0.374, 0.4649, 0.596], ["Mo", "1a", 0.6087, 0.583, 0.0815], ["Br", "1a", 0.9024, 0.3595, 0.6135], ["Cl", "1a", -0.0152, 0.5684, 0.9217], ["Cl", "1a", 0.237, 0.5856, 0.2487], ["Cl", "1a", 0.4927, 0.9255, 0.8475], ["Cl", "1a", 0.5721, 0.3752, 0.926], ["Cl", "1a", 0.6064, 0.8025, 0.2396], ["Cl", "1a", 0.7299, 0.2361, 0.2977]], "relaxed_in": "r²SCAN+U+rVV10 (U = 2.7 eV on Mo)", "starting_structure": "a calculated one from the Alexandria database"}, "values": {"electron_mass_mₑ": 7.6, "electron_masses_by_direction_mₑ": {"at 3° from [10−1]": 4.0, "at 10° from [111]": 11, "at 20° from the normal to the ac plane": 20}, "electron_density_of_states_mass_mₑ": 4.9, "effective_density_of_conduction_states_at_300_K_per_cm3": 2.7e+20, "conduction_bottom_at": "zone-boundary point k = (0, 0.5, 0.5)", "distance_to_the_next_conduction_band_of_its_spin_eV": 0.12, "distance_to_the_conduction_bottom_of_the_other_spin_eV": 1.4, "hole_mass_mₑ": 2.6, "hole_masses_by_direction_mₑ": {"at 21° from [10−1]": 1.4, "at 11° from [101]": 2.8, "at 10° from the normal to the ac plane": 12}, "hole_density_of_states_mass_mₑ": 2.0, "effective_density_of_valence_states_at_300_K_per_cm3": 7e+19, "valence_top_at": "zone-boundary point k = (0.5, 0.5, 0.5)", "distance_to_the_next_valence_band_of_its_spin_eV": 0.17, "distance_to_the_valence_top_of_the_other_spin_eV": 0.3}, "ground_state": {"method": "r²SCAN+U+rVV10", "program": "dft", "energy_above_hull_meV_per_atom": 147, "magnetic_order": "ferrimagnetic", "kind_of_order_is_decided_in_this_method": false}, "notes_on_the_results": {"notes": ["HSE06 puts the conduction bottom at zone-boundary point k = (0.5, 0, 0), so the electrons' masses may differ from these.", "The remaining notes are on the crystal's structure and ground state.", "The crystal's relaxation moved far from the starting structure.", "Started from a learned potential's guess instead, DFT relaxes the crystal into another form, with space group P1 and 29.77 Å³ per atom, which is 4 meV per atom lower.", "The magnetic order is undecided, since the lowest states are too close to rank with confidence.", "The gap in r²SCAN+U+rVV10 may be too narrow, but a U on Mo or W can also open a gap in a crystal that is really a metal."], "on_the_method": {"known_error": "We have no test on magnets or on bands as narrow as its electrons', whose masses depend strongly on the functional and the U, and whose real carriers often hop as small polarons."}}, "run_times": {"this_property": ["r²SCAN+U+rVV10 single point with band energies, 5 runs (10 atoms, 144 k-points, spin-polarised): from 17 s (bands at 98 k-points) to 35 s (bands at 320 k-points) on 16 vCPUs (AMD EPYC), summing to 2.1 min.", "BoltzTraP2, band interpolation and Boltzmann transport (10 atoms, 6 bands, 472 irreducible k-points): 9 s on 4 vCPUs (AMD EPYC).", "Together these used 34 vCPU-minutes."]}}